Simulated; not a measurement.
{"formula": "SrPt2", "space_group": "Fd-3m", "property": "orbital make-up of the electronic states", "method": {"name": "r²SCAN, with Löwdin's projections of the states", "program": "our DFT code", "known_error": "In our tests on 61 crystals, our DFT code and VASP agreed within 0.05 eV on a centre and 1 point on a share nine times in ten, but another choice of orbitals often changes a share by 10 to 60% of itself, and typically moves a centre by 0.1 eV, or by 0.3 for an early metal's d and 0.7 for a metal's p."}, "notes": ["Our DFT code projects the states on free atoms' orbitals, made orthogonal by Löwdin's method, and our own script averages over energy, so counts and shares are approximate.", "A shell's centre is the mean energy of the middle 80% of its filled states, over all its element's atoms, and its marks are the means around their 10% and 90% points. Its count includes its share of the bonds, so a formally empty shell has one too.", "Energies are from the Fermi level, and states are counted down to −12 eV. A shell may have gaps between its marks, so its centre is a mean and needn't be a level. Weight in a distant band can pull a mark far out, and the centre too.", "Densities of states are of both spins, and are converged to about 5%, except beside narrow peaks and in dips. Those at the Fermi level are averaged over about 0.1 eV, so beside a steep edge they take in its tail.", "The rest of the states lies in shells that aren't named, such as most elements' outer s, or in no orbital, as between the atoms. Most metals' empty p shells aren't projected on, so their neighbours' counts and shares take in part of that weight.", "The empty d shell of Sr is projected on for the shares, and not for the counts.", "The d shell of Sr is wide enough to take in part of the neighbours' states, so its weight at the Fermi level can be too high.", "These states are calculated without spin–orbit coupling, which would split Pt 5d."], "structure": {"origin_choice": 2, "cell": {"a": 7.821}, "sites": [["Sr", "8a", 0.125, 0.125, 0.125], ["Pt", "16d", 0.5, 0.5, 0.5]], "relaxed_in": "r²SCAN", "starting_structure": "a calculated one from the Materials Project"}, "values": {"filled_shells": {"Pt 5d": {"electrons_per_atom": 9.2, "centre_eV": -3.23, "lower_mark_eV": -5.1, "upper_mark_eV": -1.4}}, "states_at_the_fermi_level_per_eV_per_atom": 0.67, "mean_states_per_eV_per_atom_in_ranges_from_the_fermi_level": {"−1.5 to 0 eV": 0.52, "−0.3 to 0 eV": 0.46, "0 to 0.3 eV": 0.73, "0 to 1.5 eV": 0.43}, "shares_at_the_fermi_level_percent": {"Pt 5d": 59, "Sr 4d": 15, "the rest": 27}, "states_at_the_fermi_level_per_eV_per_atom_of_its_element": {"Sr 4d": 0.3, "Pt 5d": 0.59}}, "ground_state": {"method": "r²SCAN", "program": "our DFT code", "energy_above_hull_meV_per_atom": 0, "magnetic_order": "none"}, "notes_on_the_results": {"notes": ["Within 1.5 eV of the Fermi level the density of states, per eV and atom and averaged over about 0.1 eV, is highest (1.26) at −1.45 eV. Within 1.5 eV of the Fermi level it is lowest (0.19) at +0.70 eV."]}, "run_times": {"this_property": ["Our DFT code, r²SCAN single point with density of states, 2 runs (6 atoms, 8×8×8 k-mesh, 15×15×15 k-mesh for the density of states): 10 to 24 s each on 4 vCPUs (AMD EPYC).", "Of these, the runs added for the analysis of the shells used 96 vCPU-seconds.", "Of these, the runs added for the analysis of the Fermi level used 40 vCPU-seconds."]}}